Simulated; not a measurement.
{"series": "The ions of TaF4X, in the gas", "what_changes": "the ligand X", "about": "These values are gathered from the members' own records, and the series may have further members that aren't given here. A pair of members is compared in the methods that have both. The methods disagree on it if two put it in opposite orders, each by more than any stated margin, and it's otherwise too close to tell if one is within that margin. Signs are counted likewise. A percentage is null where the mean size is within the margin. Agreement between methods doesn't show that they're right.", "quantities": [{"quantity": "the vertical ionisation energy, in eV", "methods_and_checks": ["Single points in PySCF, in a triple-zeta basis with diffuse functions (quadruple zeta for CCSD(T)), on ωB97X-D3(BJ) structures, with a shared spin–orbit shift and, unless the value is vertical, zero-point energy. A member may never have been made. The check that follows covers only the members that are marked as within it. On 24 measured vertical ionisation energies of transition metals' compounds (d⁰ and d¹⁰ halides and oxides, metallocenes and two carbonyls), ωB97M-V is off by a mean of 0.22 eV (2.3%), which passes the limit of 5% that was set beforehand, as do its trends."], "members": [{"member": "TaHF4 (X = H)", "ωB97M-V": 12.94, "PBE0-D3(BJ)": 12.69, "r²SCAN-D4": 12.44, "B2GP-PLYP-D3(BJ)": 12.76, "CCSD(T)": 12.86}, {"member": "Ta(iPr)F4 (X = iPr, isopropyl)", "ωB97M-V": 10.47, "PBE0-D3(BJ)": 10.31, "r²SCAN-D4": 10.1, "B2GP-PLYP-D3(BJ)": 10.46}, {"member": "Ta(tBu)F4 (X = tBu, tert-butyl)", "ωB97M-V": 10.19, "PBE0-D3(BJ)": 10.04, "r²SCAN-D4": 9.83, "B2GP-PLYP-D3(BJ)": 10.2}, {"member": "Ta(CF3)F4 (X = CF3, trifluoromethyl)", "note": "Ta(CF3)F4 has 1 further Ta–F contact at a bonding distance (2.34 Å). ωB97M-V probably spreads the hole over the fluorines too widely. For 112 smaller fluorides where r²SCAN is similarly low, its vertical ionisation energy was a median 0.31 eV (2%) below CCSD(T)'s, and mostly 0.1 to 0.5 eV.", "ωB97M-V": 12.08, "PBE0-D3(BJ)": 11.9, "r²SCAN-D4": 11.58, "B2GP-PLYP-D3(BJ)": 12.06}, {"member": "Ta(vinyl)F4 (X = vinyl, vinyl)", "ωB97M-V": 11.11, "PBE0-D3(BJ)": 11.1, "r²SCAN-D4": 11.04, "B2GP-PLYP-D3(BJ)": 11.17, "CCSD(T)": 11.34}, {"member": "TaPhF4 (X = Ph)", "ωB97M-V": 9.68, "PBE0-D3(BJ)": 9.67, "r²SCAN-D4": 9.62, "B2GP-PLYP-D3(BJ)": 9.78}, {"member": "Ta(SiH3)F4 (X = SiH3, silyl)", "ωB97M-V": 10.69, "PBE0-D3(BJ)": 10.53, "r²SCAN-D4": 10.37, "B2GP-PLYP-D3(BJ)": 10.6, "CCSD(T)": 10.68}, {"member": "Ta(SiMe3)F4 (X = SiMe3, trimethylsilyl)", "ωB97M-V": 9.57, "PBE0-D3(BJ)": 9.39, "r²SCAN-D4": 9.2, "B2GP-PLYP-D3(BJ)": 9.53}, {"member": "TaF5 (X = F)", "ωB97M-V": 15.13, "PBE0-D3(BJ)": 14.59, "r²SCAN-D4": 13.97, "B2GP-PLYP-D3(BJ)": 15.41, "CCSD(T)": 15.39}, {"member": "TaF4Cl (X = Cl)", "ωB97M-V": 13.01, "PBE0-D3(BJ)": 12.87, "r²SCAN-D4": 12.66, "B2GP-PLYP-D3(BJ)": 12.98, "CCSD(T)": 13.05}, {"member": "TaF4(NCO) (X = NCO, isocyanato)", "ωB97M-V": 12.25, "PBE0-D3(BJ)": 12.15, "r²SCAN-D4": 11.92, "B2GP-PLYP-D3(BJ)": 12.38, "CCSD(T)": 12.31}, {"member": "TaF4(NH2) (X = NH2, amido)", "ωB97M-V": 11.34, "PBE0-D3(BJ)": 11.2, "r²SCAN-D4": 11.05, "B2GP-PLYP-D3(BJ)": 11.31, "CCSD(T)": 11.39}, {"member": "TaF4(NHMe) (X = NHMe, methylamido)", "ωB97M-V": 10.4, "PBE0-D3(BJ)": 10.26, "r²SCAN-D4": 10.1, "B2GP-PLYP-D3(BJ)": 10.44, "CCSD(T)": 10.54}, {"member": "TaF4(NHtBu) (X = NHtBu, tert-butylamido)", "ωB97M-V": 10.09, "PBE0-D3(BJ)": 9.9, "r²SCAN-D4": 9.73, "B2GP-PLYP-D3(BJ)": 10.14}, {"member": "TaF4(NiPr2) (X = NiPr2, diisopropylamido)", "ωB97M-V": 9.52, "PBE0-D3(BJ)": 9.33, "r²SCAN-D4": 9.15, "B2GP-PLYP-D3(BJ)": 9.57}, {"member": "TaF4(OH) (X = OH, hydroxo)", "note": "In r²SCAN-D4, TaF4(OH)⁺ at the neutral's structure slid away from the electronic state that it started in.", "ωB97M-V": 13.72, "PBE0-D3(BJ)": 13.46, "r²SCAN-D4": 13.05, "B2GP-PLYP-D3(BJ)": 13.76, "CCSD(T)": 13.82}, {"member": "TaF4(OiPr) (X = OiPr, isopropoxo)", "ωB97M-V": 11.87, "PBE0-D3(BJ)": 11.61, "r²SCAN-D4": 11.3, "B2GP-PLYP-D3(BJ)": 12.0}, {"member": "TaF4(OtBu) (X = OtBu, tert-butoxo)", "note": "In B2GP-PLYP-D3(BJ), TaF4(OtBu)⁺ at the neutral's structure slid away from the electronic state that it started in.", "ωB97M-V": 11.61, "PBE0-D3(BJ)": 11.34, "r²SCAN-D4": 11.03, "B2GP-PLYP-D3(BJ)": 11.73}, {"member": "TaF4(OSiMe3) (X = OSiMe3, trimethylsiloxo)", "ωB97M-V": 11.1, "PBE0-D3(BJ)": 10.83, "r²SCAN-D4": 10.58, "B2GP-PLYP-D3(BJ)": 11.13}, {"member": "TaF4(SMe) (X = SMe, methanethiolato)", "ωB97M-V": 10.22, "PBE0-D3(BJ)": 10.15, "r²SCAN-D4": 10.07, "B2GP-PLYP-D3(BJ)": 10.23, "CCSD(T)": 10.33}], "agreement": {"margin": 0.05, "all methods": {"on_each_member's_sign": {"agree": 20, "disagree": 0}, "on_each_pair's_order": {"agree": 181, "disagree": 0, "too_close_to_tell": 9}}, "PBE0-D3(BJ) against ωB97M-V": {"on_each_member's_sign": {"agree": 20, "disagree": 0}, "on_each_pair's_order": {"agree": 186, "disagree": 0, "too_close_to_tell": 4}, "mean_difference": -0.183, "mean_absolute_difference_as_percent_of_the_mean_size": 1.6, "mean_absolute_difference_in_changes_between_members_as_percent_of_their_mean_size": 7.0}, "r²SCAN-D4 against ωB97M-V": {"on_each_member's_sign": {"agree": 20, "disagree": 0}, "on_each_pair's_order": {"agree": 181, "disagree": 0, "too_close_to_tell": 9}, "mean_difference": -0.41, "mean_absolute_difference_as_percent_of_the_mean_size": 3.6, "mean_absolute_difference_in_changes_between_members_as_percent_of_their_mean_size": 14.5}, "B2GP-PLYP-D3(BJ) against ωB97M-V": {"on_each_member's_sign": {"agree": 20, "disagree": 0}, "on_each_pair's_order": {"agree": 186, "disagree": 0, "too_close_to_tell": 4}, "mean_difference": 0.0325, "mean_absolute_difference_as_percent_of_the_mean_size": 0.6, "mean_absolute_difference_in_changes_between_members_as_percent_of_their_mean_size": 6.2}, "CCSD(T) against ωB97M-V": {"on_each_member's_sign": {"agree": 10, "disagree": 0}, "on_each_pair's_order": {"agree": 44, "disagree": 0, "too_close_to_tell": 1}, "mean_difference": 0.09, "mean_absolute_difference_as_percent_of_the_mean_size": 0.9, "mean_absolute_difference_in_changes_between_members_as_percent_of_their_mean_size": 6.4}}}, {"quantity": "the adiabatic ionisation energy, in eV", "methods_and_checks": ["Single points in PySCF, in a triple-zeta basis with diffuse functions (quadruple zeta for CCSD(T)), on ωB97X-D3(BJ) structures, with a shared spin–orbit shift and, unless the value is vertical, zero-point energy. A member may never have been made. Each ion has the lowest form that any start reached. Other isomers weren't searched for, and may lie lower. The check that follows covers only the members that are marked as within it. On 23 measured adiabatic ionisation energies of transition metals' compounds (small oxides, carbonyls, Cp compounds and three monofluorides), ωB97M-V is off by a mean of 0.22 eV (2.9%), which passes the limit of 5% that was set beforehand, as do its trends."], "members": [{"note": "TaHF4⁺ has 1 stretched or broken Ta–H bond (2.98 Å) and 1 new F–H contact at a bonding distance (0.94 Å). So this value isn't comparable with an intact ion's.", "ωB97M-V": 10.12, "PBE0-D3(BJ)": 10.1, "r²SCAN-D4": 10.2, "B2GP-PLYP-D3(BJ)": 10.15, "CCSD(T)": 10.13}, {"ωB97M-V": 8.99, "PBE0-D3(BJ)": 8.85, "r²SCAN-D4": 8.71, "B2GP-PLYP-D3(BJ)": 8.99}, {"ωB97M-V": 8.72, "PBE0-D3(BJ)": 8.57, "r²SCAN-D4": 8.43, "B2GP-PLYP-D3(BJ)": 8.74}, {"note": "Ta(CF3)F4 has 1 further Ta–F contact at a bonding distance (2.34 Å).", "ωB97M-V": 9.88, "PBE0-D3(BJ)": 9.68, "r²SCAN-D4": 9.63, "B2GP-PLYP-D3(BJ)": 9.74}, {"ωB97M-V": 9.77, "PBE0-D3(BJ)": 9.67, "r²SCAN-D4": 9.55, "B2GP-PLYP-D3(BJ)": 9.81, "CCSD(T)": 9.88}, {"ωB97M-V": 9.25, "PBE0-D3(BJ)": 9.24, "r²SCAN-D4": 9.2, "B2GP-PLYP-D3(BJ)": 9.36}, {"note": "Ta(SiH3)F4⁺ has 1 new Si–F contact at a bonding distance (1.74 Å). So this value isn't comparable with an intact ion's.", "ωB97M-V": 8.33, "PBE0-D3(BJ)": 8.5, "r²SCAN-D4": 8.52, "B2GP-PLYP-D3(BJ)": 8.4, "CCSD(T)": 8.36}, {"note": "Ta(SiMe3)F4⁺ has 1 new Si–F contact at a bonding distance (1.81 Å). So this value isn't comparable with an intact ion's.", "ωB97M-V": 7.49, "PBE0-D3(BJ)": 7.64, "r²SCAN-D4": 7.61, "B2GP-PLYP-D3(BJ)": 7.65}, {"ωB97M-V": 13.36, "PBE0-D3(BJ)": 13.26, "r²SCAN-D4": 13.32, "B2GP-PLYP-D3(BJ)": 13.38, "CCSD(T)": 13.42}, {"ωB97M-V": 11.31, "PBE0-D3(BJ)": 11.29, "r²SCAN-D4": 11.31, "B2GP-PLYP-D3(BJ)": 11.29, "CCSD(T)": 11.33}, {"ωB97M-V": 10.87, "PBE0-D3(BJ)": 10.86, "r²SCAN-D4": 10.78, "B2GP-PLYP-D3(BJ)": 11.01, "CCSD(T)": 10.91}, {"ωB97M-V": 10.02, "PBE0-D3(BJ)": 9.91, "r²SCAN-D4": 9.82, "B2GP-PLYP-D3(BJ)": 9.99, "CCSD(T)": 10.04}, {"ωB97M-V": 9.3, "PBE0-D3(BJ)": 9.18, "r²SCAN-D4": 9.08, "B2GP-PLYP-D3(BJ)": 9.33, "CCSD(T)": 9.39}, {"note": "In ωB97M-V the form found of TaF4(NHtBu)⁺ lies 0.16 eV above TaF4 and NHtBu⁺ (rearranged), so it's at best metastable, and a loose complex of those would be lower.", "ωB97M-V": 9.1, "PBE0-D3(BJ)": 8.95, "r²SCAN-D4": 8.83, "B2GP-PLYP-D3(BJ)": 9.15}, {"note": "In ωB97M-V the form found of TaF4(NiPr2)⁺ lies 0.05 eV above TaF4 and NiPr2⁺ (rearranged), so it's at best metastable, and a loose complex of those would be lower.", "ωB97M-V": 8.42, "PBE0-D3(BJ)": 8.28, "r²SCAN-D4": 8.16, "B2GP-PLYP-D3(BJ)": 8.5}, {"ωB97M-V": 11.53, "PBE0-D3(BJ)": 11.43, "r²SCAN-D4": 11.4, "B2GP-PLYP-D3(BJ)": 11.55, "CCSD(T)": 11.58}, {"ωB97M-V": 10.18, "PBE0-D3(BJ)": 10.04, "r²SCAN-D4": 9.89, "B2GP-PLYP-D3(BJ)": 10.3}, {"note": "TaF4(OtBu)⁺ has 1 stretched or broken C–C bond (4.63 Å) and 1 new Ta–C contact at a bonding distance (2.67 Å). So this value isn't comparable with an intact ion's.", "ωB97M-V": 9.58, "PBE0-D3(BJ)": 9.52, "r²SCAN-D4": 9.31, "B2GP-PLYP-D3(BJ)": 9.6}, {"note": "TaF4(OSiMe3)⁺ has 1 new F–Si contact at a bonding distance (1.79 Å). So this value isn't comparable with an intact ion's.", "ωB97M-V": 9.62, "PBE0-D3(BJ)": 9.55, "r²SCAN-D4": 9.41, "B2GP-PLYP-D3(BJ)": 9.61}, {"ωB97M-V": 9.28, "PBE0-D3(BJ)": 9.2, "r²SCAN-D4": 9.19, "B2GP-PLYP-D3(BJ)": 9.29, "CCSD(T)": 9.36}]}, {"quantity": "the adiabatic electron affinity, in eV", "methods_and_checks": ["Single points in PySCF, in a triple-zeta basis with diffuse functions (quadruple zeta for CCSD(T)), on ωB97X-D3(BJ) structures, with a shared spin–orbit shift and, unless the value is vertical, zero-point energy. A member may never have been made. Each ion has the lowest form that any start reached. Other isomers weren't searched for, and may lie lower. The check that follows covers only the members that are marked as within it. On 36 measured adiabatic electron affinities of transition metals' compounds (mostly oxides and carbonyls, with only two halides), ωB97M-V is off by a mean of 0.20 eV (9.8%), which passes the limit of 12% that was set beforehand, as do its trends."], "members": [{"member": "TaHF4 (X = H)", "ωB97M-V": 1.21, "PBE0-D3(BJ)": 1.1, "r²SCAN-D4": 1.04, "B2GP-PLYP-D3(BJ)": 1.11, "CCSD(T)": 1.17}, {"member": "Ta(iPr)F4 (X = iPr, isopropyl)", "ωB97M-V": 0.98, "PBE0-D3(BJ)": 0.87, "r²SCAN-D4": 0.81, "B2GP-PLYP-D3(BJ)": 0.87}, {"member": "Ta(tBu)F4 (X = tBu, tert-butyl)", "ωB97M-V": 1.04, "PBE0-D3(BJ)": 0.93, "r²SCAN-D4": 0.88, "B2GP-PLYP-D3(BJ)": 0.92}, {"member": "Ta(CF3)F4 (X = CF3, trifluoromethyl)", "note": "Ta(CF3)F4 has 1 further Ta–F contact at a bonding distance (2.34 Å).", "ωB97M-V": 1.85, "PBE0-D3(BJ)": 1.77, "r²SCAN-D4": 1.63, "B2GP-PLYP-D3(BJ)": 1.78}, {"member": "Ta(vinyl)F4 (X = vinyl, vinyl)", "ωB97M-V": 1.23, "PBE0-D3(BJ)": 1.28, "r²SCAN-D4": 1.27, "B2GP-PLYP-D3(BJ)": 1.15, "CCSD(T)": 1.23}, {"member": "TaPhF4 (X = Ph)", "ωB97M-V": 1.23, "PBE0-D3(BJ)": 1.26, "r²SCAN-D4": 1.26, "B2GP-PLYP-D3(BJ)": 1.08}, {"member": "Ta(SiH3)F4 (X = SiH3, silyl)", "ωB97M-V": 1.55, "PBE0-D3(BJ)": 1.45, "r²SCAN-D4": 1.35, "B2GP-PLYP-D3(BJ)": 1.41, "CCSD(T)": 1.51}, {"member": "Ta(SiMe3)F4 (X = SiMe3, trimethylsilyl)", "ωB97M-V": 1.26, "PBE0-D3(BJ)": 1.16, "r²SCAN-D4": 1.1, "B2GP-PLYP-D3(BJ)": 1.15}, {"member": "TaF5 (X = F)", "ωB97M-V": 1.2, "PBE0-D3(BJ)": 1.1, "r²SCAN-D4": 1.03, "B2GP-PLYP-D3(BJ)": 1.1, "CCSD(T)": 1.16}, {"member": "TaF4Cl (X = Cl)", "ωB97M-V": 1.57, "PBE0-D3(BJ)": 1.4, "r²SCAN-D4": 1.21, "B2GP-PLYP-D3(BJ)": 1.42, "CCSD(T)": 1.5}, {"member": "TaF4(NCO) (X = NCO, isocyanato)", "ωB97M-V": 1.49, "PBE0-D3(BJ)": 1.39, "r²SCAN-D4": 1.3, "B2GP-PLYP-D3(BJ)": 1.39, "CCSD(T)": 1.49}, {"member": "TaF4(NH2) (X = NH2, amido)", "ωB97M-V": 0.81, "PBE0-D3(BJ)": 0.67, "r²SCAN-D4": 0.5, "B2GP-PLYP-D3(BJ)": 0.69, "CCSD(T)": 0.77}, {"member": "TaF4(NHMe) (X = NHMe, methylamido)", "ωB97M-V": 0.8, "PBE0-D3(BJ)": 0.69, "r²SCAN-D4": 0.56, "B2GP-PLYP-D3(BJ)": 0.67, "CCSD(T)": 0.76}, {"member": "TaF4(NHtBu) (X = NHtBu, tert-butylamido)", "ωB97M-V": 0.9, "PBE0-D3(BJ)": 0.77, "r²SCAN-D4": 0.66, "B2GP-PLYP-D3(BJ)": 0.75}, {"member": "TaF4(NiPr2) (X = NiPr2, diisopropylamido)", "ωB97M-V": 0.81, "PBE0-D3(BJ)": 0.66, "r²SCAN-D4": 0.52, "B2GP-PLYP-D3(BJ)": 0.63}, {"member": "TaF4(OH) (X = OH, hydroxo)", "ωB97M-V": 0.97, "PBE0-D3(BJ)": 0.89, "r²SCAN-D4": 0.81, "B2GP-PLYP-D3(BJ)": 0.88, "CCSD(T)": 0.96}, {"member": "TaF4(OiPr) (X = OiPr, isopropoxo)", "ωB97M-V": 0.82, "PBE0-D3(BJ)": 0.71, "r²SCAN-D4": 0.69, "B2GP-PLYP-D3(BJ)": 0.68}, {"member": "TaF4(OtBu) (X = OtBu, tert-butoxo)", "ωB97M-V": 0.71, "PBE0-D3(BJ)": 0.6, "r²SCAN-D4": 0.57, "B2GP-PLYP-D3(BJ)": 0.57}, {"member": "TaF4(OSiMe3) (X = OSiMe3, trimethylsiloxo)", "ωB97M-V": 0.81, "PBE0-D3(BJ)": 0.68, "r²SCAN-D4": 0.65, "B2GP-PLYP-D3(BJ)": 0.68}, {"member": "TaF4(SMe) (X = SMe, methanethiolato)", "ωB97M-V": 1.44, "PBE0-D3(BJ)": 1.34, "r²SCAN-D4": 1.23, "B2GP-PLYP-D3(BJ)": 1.3, "CCSD(T)": 1.4}], "agreement": {"margin": 0.05, "all methods": {"on_each_member's_sign": {"agree": 20, "disagree": 0}, "on_each_pair's_order": {"agree": 151, "disagree": 4, "too_close_to_tell": 35}}, "PBE0-D3(BJ) against ωB97M-V": {"on_each_member's_sign": {"agree": 20, "disagree": 0}, "on_each_pair's_order": {"agree": 166, "disagree": 0, "too_close_to_tell": 24}, "mean_difference": -0.098, "mean_absolute_difference_as_percent_of_the_mean_size": 9.3, "mean_absolute_difference_in_changes_between_members_as_percent_of_their_mean_size": 13.4}, "r²SCAN-D4 against ωB97M-V": {"on_each_member's_sign": {"agree": 20, "disagree": 0}, "on_each_pair's_order": {"agree": 154, "disagree": 3, "too_close_to_tell": 33}, "mean_difference": -0.18, "mean_absolute_difference_as_percent_of_the_mean_size": 16.5, "mean_absolute_difference_in_changes_between_members_as_percent_of_their_mean_size": 27.3}, "B2GP-PLYP-D3(BJ) against ωB97M-V": {"on_each_member's_sign": {"agree": 20, "disagree": 0}, "on_each_pair's_order": {"agree": 163, "disagree": 0, "too_close_to_tell": 27}, "mean_difference": -0.123, "mean_absolute_difference_as_percent_of_the_mean_size": 10.8, "mean_absolute_difference_in_changes_between_members_as_percent_of_their_mean_size": 8.6}, "CCSD(T) against ωB97M-V": {"on_each_member's_sign": {"agree": 10, "disagree": 0}, "on_each_pair's_order": {"agree": 37, "disagree": 0, "too_close_to_tell": 8}, "mean_difference": -0.032, "mean_absolute_difference_as_percent_of_the_mean_size": 2.6, "mean_absolute_difference_in_changes_between_members_as_percent_of_their_mean_size": 6.9}}}, {"quantity": "the peak of the total cross section for ionisation by electrons, in Å²", "methods_and_checks": ["The binary-encounter-Bethe (BEB) model, on PySCF's Hartree–Fock orbitals with its threshold moved to DFT's ionisation energy, or on G₀W₀'s levels from ωB97X-D3(BJ). Both have core potentials beyond Ne. On 1 measured peak cross section of a transition metal's compound, BEB on Hartree–Fock's levels is off by 0.30 Å² (2.0%), but that is too few to judge."], "members": [{"member": "TaHF4 (X = H)", "BEB on Hartree–Fock's levels": 7.31, "BEB on G₀W₀'s levels": 8.83}, {"member": "Ta(iPr)F4 (X = iPr, isopropyl)", "BEB on Hartree–Fock's levels": 14.2, "BEB on G₀W₀'s levels": 16.8}, {"member": "Ta(tBu)F4 (X = tBu, tert-butyl)", "BEB on Hartree–Fock's levels": 16.5, "BEB on G₀W₀'s levels": 19.5}, {"member": "Ta(CF3)F4 (X = CF3, trifluoromethyl)", "note": "Ta(CF3)F4 has 1 further Ta–F contact at a bonding distance (2.34 Å).", "BEB on Hartree–Fock's levels": 10.7, "BEB on G₀W₀'s levels": 13.2}, {"member": "Ta(vinyl)F4 (X = vinyl, vinyl)", "BEB on Hartree–Fock's levels": 11.1, "BEB on G₀W₀'s levels": 13.3}, {"member": "TaPhF4 (X = Ph)", "BEB on Hartree–Fock's levels": 18.1, "BEB on G₀W₀'s levels": 21.6}, {"member": "Ta(SiH3)F4 (X = SiH3, silyl)", "BEB on Hartree–Fock's levels": 10.7, "BEB on G₀W₀'s levels": 12.8}, {"member": "Ta(SiMe3)F4 (X = SiMe3, trimethylsilyl)", "BEB on Hartree–Fock's levels": 18.1, "BEB on G₀W₀'s levels": 21.1}, {"member": "TaF5 (X = F)", "BEB on Hartree–Fock's levels": 7.78, "BEB on G₀W₀'s levels": 9.39}, {"member": "TaF4Cl (X = Cl)", "BEB on Hartree–Fock's levels": 9.33, "BEB on G₀W₀'s levels": 11.2}, {"member": "TaF4(NCO) (X = NCO, isocyanato)", "BEB on Hartree–Fock's levels": 10.4, "BEB on G₀W₀'s levels": 12.6}, {"member": "TaF4(NH2) (X = NH2, amido)", "BEB on Hartree–Fock's levels": 9.14, "BEB on G₀W₀'s levels": 11.0}, {"member": "TaF4(NHMe) (X = NHMe, methylamido)", "BEB on Hartree–Fock's levels": 11.4, "BEB on G₀W₀'s levels": 13.6}, {"member": "TaF4(NHtBu) (X = NHtBu, tert-butylamido)", "BEB on Hartree–Fock's levels": 18.3, "BEB on G₀W₀'s levels": 21.5}, {"member": "TaF4(NiPr2) (X = NiPr2, diisopropylamido)", "BEB on Hartree–Fock's levels": 22.9, "BEB on G₀W₀'s levels": 26.9}, {"member": "TaF4(OH) (X = OH, hydroxo)", "BEB on Hartree–Fock's levels": 8.43, "BEB on G₀W₀'s levels": 10.3}, {"member": "TaF4(OiPr) (X = OiPr, isopropoxo)", "BEB on Hartree–Fock's levels": 15.1, "BEB on G₀W₀'s levels": 17.9}, {"member": "TaF4(OtBu) (X = OtBu, tert-butoxo)", "BEB on Hartree–Fock's levels": 17.5, "BEB on G₀W₀'s levels": 20.4}, {"member": "TaF4(OSiMe3) (X = OSiMe3, trimethylsiloxo)", "BEB on Hartree–Fock's levels": 18.6, "BEB on G₀W₀'s levels": 21.4}, {"member": "TaF4(SMe) (X = SMe, methanethiolato)", "BEB on Hartree–Fock's levels": 12.5, "BEB on G₀W₀'s levels": 14.8}], "agreement": {"BEB on G₀W₀'s levels against BEB on Hartree–Fock's levels": {"on_each_member's_sign": {"agree": 20, "disagree": 0}, "on_each_pair's_order": {"agree": 185, "disagree": 3, "too_close_to_tell": 2}, "mean_difference": 2.5, "mean_absolute_difference_as_percent_of_the_mean_size": 18.7, "mean_absolute_difference_in_changes_between_members_as_percent_of_their_mean_size": 14.5}}}, {"quantity": "the mean static electronic polarisability, in Å³", "methods_and_checks": ["ωB97M-V without its VV10 term, in PySCF, with all electrons in x2c-TZVPPall and diffuse functions. The polarisability is the electronic part alone, from the dipole in small static fields. The check that follows covers only the members that are marked as within it. On 16 measured polarisabilities (of hydrides, halides, three metallocenes and OsO4), ωB97M-V is off by a mean of 0.31 Å³ (3.6%), which passes the limit of 6% that was set beforehand, as do its trends."], "members": [{"member": "TaHF4 (X = H)", "ωB97M-V": 6.16}, {"member": "Ta(iPr)F4 (X = iPr, isopropyl)", "ωB97M-V": 11.8}, {"member": "Ta(tBu)F4 (X = tBu, tert-butyl)", "ωB97M-V": 13.6}, {"member": "Ta(CF3)F4 (X = CF3, trifluoromethyl)", "note": "Ta(CF3)F4 has 1 further Ta–F contact at a bonding distance (2.34 Å).", "ωB97M-V": 8.33}, {"member": "Ta(vinyl)F4 (X = vinyl, vinyl)", "ωB97M-V": 9.86}, {"member": "TaPhF4 (X = Ph)", "ωB97M-V": 16.7}, {"member": "Ta(SiH3)F4 (X = SiH3, silyl)", "ωB97M-V": 10.9}, {"member": "Ta(SiMe3)F4 (X = SiMe3, trimethylsilyl)", "ωB97M-V": 16.3}, {"member": "TaF5 (X = F)", "ωB97M-V": 5.88}, {"member": "TaF4Cl (X = Cl)", "ωB97M-V": 8.0}, {"member": "TaF4(NCO) (X = NCO, isocyanato)", "ωB97M-V": 9.4}, {"member": "TaF4(NH2) (X = NH2, amido)", "ωB97M-V": 7.34}, {"member": "TaF4(NHMe) (X = NHMe, methylamido)", "ωB97M-V": 9.21}, {"member": "TaF4(NHtBu) (X = NHtBu, tert-butylamido)", "ωB97M-V": 14.6}, {"member": "TaF4(NiPr2) (X = NiPr2, diisopropylamido)", "ωB97M-V": 17.9}, {"member": "TaF4(OH) (X = OH, hydroxo)", "ωB97M-V": 6.56}, {"member": "TaF4(OiPr) (X = OiPr, isopropoxo)", "ωB97M-V": 12.2}, {"member": "TaF4(OtBu) (X = OtBu, tert-butoxo)", "ωB97M-V": 13.9}, {"member": "TaF4(OSiMe3) (X = OSiMe3, trimethylsiloxo)", "ωB97M-V": 15.4}, {"member": "TaF4(SMe) (X = SMe, methanethiolato)", "ωB97M-V": 11.2}]}]}